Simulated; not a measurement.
{"formula": "Cu2Au8Ge", "space_group": "Immm", "property": "Bader charges", "method": {"name": "r²SCAN, with Bader's analysis of the density", "program": "our DFT code", "known_error": "In our tests on over 100 crystals, our DFT code's and VASP's mean charges of an element differed by 0.01 e in the median, and by about 0.3 e at most, in perchlorates, where our DFT code's match a calculation with all the electrons."}, "notes": ["Sites are numbered by element in the order of the structure's list, and are given only where an element's atoms differ by 0.05 e or more.", "A Bader charge is not an oxidation state: in a salt it's usually smaller, and in an alloy it also counts how the atoms share the space.", "Our own script averages the atoms' charges, and gives any maximum of the density on a bond between two like atoms of a non-metal or metalloid to those atoms.", "Electrons between the atoms, as in an electride, count as an atom's unless the density has a maximum there.", "The values leave out spin–orbit coupling."], "structure": {"cell": {"a": 4.164, "b": 7.497, "c": 11.888}, "sites": [["Cu", "4i", 0, 0, 0.1929], ["Au", "4g", 0, 0.1823, 0], ["Au", "4j", 0.5, 0, 0.3562], ["Au", "8l", 0, 0.2801, 0.339], ["Ge", "2c", 0.5, 0.5, 0]], "relaxed_in": "r²SCAN", "starting_structure": "a calculated one from the Alexandria database"}, "values": {"mean_charges_e": {"Cu": 0.4, "Au": -0.17, "Ge": 0.53}, "charges_of_unlike_sites_e": {"Au1": -0.12, "Au2": -0.19, "Au3": -0.18}, "mean_basin_volumes_Å3": {"Cu": 10.9, "Au": 18.7, "Ge": 14.1}}, "ground_state": {"method": "r²SCAN", "program": "our DFT code", "energy_above_hull_meV_per_atom": 83, "magnetic_order": "none"}, "run_times": {"this_property": ["Our DFT code, r²SCAN single point with Bader charges (11 atoms, 540 k-points): 14 s on 16 vCPUs (Intel Xeon)."]}}